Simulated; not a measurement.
{"formula": "Ca2AgSb2", "space_group": "C2/m", "property": "electric field gradients and quadrupole couplings", "method": {"name": "r²SCAN+rVV10", "program": "dft", "known_error": "In our tests on 74 crystals, 83 quadrupole couplings of various elements lay typically 10% from the measured ones, and within 25% four times in five, though small ones can be far off."}, "notes": ["The gradients are for atoms at rest. Vzz is the tensor's principal value of largest size. A coupling is the size of eQVzz/h, for the isotope's tabulated quadrupole moment Q (Stone, IAEA, INDC(NDS)-0833, 2021). A site's number counts its element's sites in the structure's order.", "Spin–orbit coupling is left out, which can move the gradients at and beside Sb. In our tests it moved some heavy elements' by next to nothing, and Bi's in Bi₂Se₃ by over half."], "caution": "Some of these results are doubtful; see the notes after them.", "values": {"sites": {"Ca1": {"Vzz_1e21_V_per_m2": 1.44, "asymmetry": 0.68, "isotope": "43Ca", "quadrupole_coupling_size_MHz": 1.42, "highest_NQR_line_MHz": 0.289}, "Ca2": {"Vzz_1e21_V_per_m2": -2.24, "asymmetry": 0.03, "isotope": "43Ca", "quadrupole_coupling_size_MHz": 2.21, "highest_NQR_line_MHz": 0.473}, "Ag": {"Vzz_1e21_V_per_m2": 6.16, "asymmetry": 0.86}, "Sb1": {"Vzz_1e21_V_per_m2": 6.08, "asymmetry": 0.86, "Vzz_axis": "at 68° to its shortest bond (to Ag)", "isotope": "121Sb", "quadrupole_coupling_size_MHz": 79.9, "highest_NQR_line_MHz": 21.6}, "Sb2": {"Vzz_1e21_V_per_m2": 32.0, "asymmetry": 0.54, "Vzz_axis": "towards a neighbouring Sb", "isotope": "121Sb", "quadrupole_coupling_size_MHz": 420, "highest_NQR_line_MHz": 120}}}, "structure": {"cell": {"a": 11.814, "b": 4.581, "c": 10.951, "beta": 114.44}, "sites": [["Ca", "4i", 0.0157, 0, 0.3472], ["Ca", "4i", 0.1725, 0, 0.1014], ["Ag", "4i", 0.3063, 0, 0.6621], ["Sb", "4i", 0.3376, 0, 0.4054], ["Sb", "4i", 0.4563, 0, 0.1164]], "relaxed_in": "r²SCAN+rVV10", "starting_structure": "a calculated one from the Alexandria database"}, "ground_state": {"method": "r²SCAN+rVV10", "program": "dft", "energy_above_hull_meV_per_atom": 100, "magnetic_order": "none"}, "notes_on_the_results": {"notes": ["By Löwdin's projections, Sb1's p orbital along the axis of Vzz holds 1.32 electrons, and the two across it 1.39 each on average; Sb2's p orbital along the axis of Vzz holds 1.07 electrons, and the two across it 1.45 each on average. These counts move charge from anions to cations, so they compare only between sites with like neighbours, and to about 0.03 electron. In our tests such counts followed large changes of a gradient, but not always those of about 10%.", "At Ca1, Ca2 and Ag, a coarser mesh of k-points may change the gradient by up to a quarter, or by 0.04 × 10²¹ V/m² where it is small.", "Where the asymmetry is near 1, Vzz's sign and axis say little."]}, "run_times": {"this_property": ["r²SCAN+rVV10 single point with electric field gradients, 2 runs (10 atoms): 47 s (800 k-points) and 68 s (1,512 k-points) on 16 vCPUs (Intel Xeon).", "r²SCAN+rVV10 single point (10 atoms, 384 k-points): 32 s on 16 vCPUs (Intel Xeon).", "Together these used 39 vCPU-minutes."]}}